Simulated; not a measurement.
{"material": "amorphous Ti₅₁Zr₂₄Nb₂₀La₅ oxide", "family": "optical oxide films and glasses", "design": {"base": "Ti", "second": "La", "second_percent": 5, "third": "Nb", "third_percent": 20, "fourth": "Zr", "fourth_percent": 24}, "nominal_atomic_percent": {"La": 1.63, "Nb": 6.5, "O": 67.48, "Ti": 16.59, "Zr": 7.8}, "method": "One cell of this glass, which learned potentials quenched from the melt and DFT then relaxed. One cell's values scatter about the glass's. Springs kept the hot anions from pairing. So fast a quench leaves more disorder than a real glass has, and the composition may really crystallise or unmix. VASP then calculated the cells in r²SCAN+rVV10 at one k-point, without spin. A cell counts as relaxed if no force is over 0.15 eV/Å. A learned potential proposes how the ions follow a strain or a field, and directions in which it slides are pinned. That can leave one cell's modulus a fifth too high. The moduli are Voigt's averages, an upper bound. Neighbours are counted within 1.32 times the cation's usual distance to its three nearest anions, and their means are over the cations. The mean bond length averages each kind of bond's median. The formation energy is from the elements' crystals and molecules, whose runs had their own cutoff and k-meshes, with no correction. The electrons' responses are plain r²SCAN's. The spectrum is of independent electrons on a finer mesh, with the empty bands raised by HSE06's shift. Tauc's line is fitted where α is 30,000 to 200,000 per cm, and no gap is given where it ends well below the cells' lowest transitions. The index is at 633 nm, from ε∞ in a finite field, with that spectrum's dispersion.", "check_against_measurements": {"summary": "Against measurements on dense films and bulk glasses of oxides and oxynitrides, this method's mean error, and its root-mean-square error in a change, were: density 1% low and 5% (45 cases); Young's modulus 18% low and 21% (29 cases); index 1% high and 3% (34 cases); dielectric constant κ 3% low and 37% (76 cases); Tauc gap 13% low and 23% (31 cases, and 1 with no value). Over amorphous materials of all sorts, they were 1% high and 2% for 50 bond lengths, and 1% high and 13% for 53 coordination numbers. No formation energy or thermal conductivity was compared.", "properties": {"density": {"bar": "met", "least_change_taken_as_resolved": "12%"}, "Young's modulus": {"bar": "missed, with an error in a change of 21% (23% among films), against a bar of 11% and 64% for predicting no change", "least_change_taken_as_resolved": "26%"}, "refractive index": {"bar": "missed, with an error in a change of 4.1% among films, against a bar of 3.5% and 19% for predicting no change", "least_change_taken_as_resolved": "7%"}, "dielectric constant κ": {"bar": "missed, with an error in a change of 37% (45% among films), against a bar of 15% and 90% for predicting no change", "least_change_taken_as_resolved": "57%"}, "Tauc gap": {"bar": "missed, with an error in a change of 23%, against a bar of 9% and 39% for predicting no change", "least_change_taken_as_resolved": "26%"}, "mean bond length": {"bar": "missed, with an error in a change of 2.7% among films, against a bar of 2% and 22% for predicting no change", "least_change_taken_as_resolved": "4%"}, "mean coordination number": {"bar": "missed, with an error in a change of 13% (15% among films), against a bar of 10% and 69% for predicting no change", "least_change_taken_as_resolved": "17%"}}}, "atoms_in_the_cell": {"La": 2, "Nb": 6, "O": 68, "Ti": 17, "Zr": 8}, "density_g_per_cm3": 4.484, "youngs_modulus_gpa": 102.285, "mean_coordination": 5.909, "mean_bond_length_angstrom": 2.042, "formation_energy_ev_per_atom": -3.333, "bulk_modulus_gpa": 91.547, "shear_modulus_gpa": 38.927, "failures": [], "structure_from_the_learned_potential": {"cubic_cell_side_angstrom": 10.856, "positions_angstrom": {"La": [[4.051, 1.135, 3.287], [3.688, 8.384, 6.464]], "Nb": [[8.125, 7.387, 9.86], [7.303, 1.318, 5.051], [0.665, 2.865, 1.516], [2.358, 2.514, 7.326], [9.439, 3.741, 9.22], [1.557, 10.777, 1.157]], "O": [[6.15, 6.388, 6.95], [3.3, 6.283, 7.565], [1.313, 6.558, 9.65], [10.723, 5.132, 5.233], [6.837, 4.425, 1.689], [8.876, 5.481, 3.227], [3.933, 2.129, 6.551], [9.948, 8.315, 10.376], [9.717, 8.354, 3.362], [7.156, 1.203, 0.818], [2.074, 4.27, 1.074], [0.657, 6.754, 7.125], [7.843, 10.402, 3.888], [8.438, 4.52, 7.73], [0.866, 2.025, 5.919], [6.332, 0.637, 8.396], [8.766, 8.425, 5.613], [9.567, 2.024, 8.586], [2.07, 1.858, 0.435], [4.21, 10.236, 7.825], [4.341, 8.679, 4.067], [10.594, 1.153, 1.057], [9.198, 7.167, 8.009], [7.3, 1.975, 3.317], [10.622, 3.723, 10.84], [2.672, 0.091, 4.874], [4.85, 8.026, 8.722], [5.059, 10.48, 10.489], [8.301, 6.071, 5.738], [8.345, 7.114, 1.103], [2.167, 4.274, 6.45], [8.635, 3.207, 5.178], [3.888, 5.191, 10.27], [0.196, 10.212, 5.65], [7.383, 8.68, 8.352], [6.735, 6.197, 9.796], [5.461, 4.119, 7.809], [1.914, 9.116, 7.886], [5.672, 0.361, 4.89], [6.546, 2.384, 6.445], [9.504, 3.141, 2.242], [4.71, 6.158, 2.57], [10.856, 4.527, 8.029], [5.488, 2.834, 9.932], [10.162, 0.531, 3.653], [10.825, 6.097, 1.402], [2.553, 6.635, 4.301], [5.701, 10.128, 2.4], [3.612, 3.775, 3.768], [8.537, 9.981, 1.359], [0.426, 9.392, 1.651], [2.249, 3.763, 8.867], [6.95, 7.744, 3.661], [1.401, 0.915, 8.04], [6.882, 8.825, 10.595], [0.696, 3.76, 3.317], [10.114, 9.901, 8.295], [4.775, 2.943, 1.535], [3.059, 10.296, 2.017], [2.475, 7.32, 1.471], [8.057, 3.524, 10.547], [6.102, 4.552, 4.454], [3.57, 1.69, 8.932], [6.138, 8.882, 6.006], [9.226, 5.712, 10.061], [1.598, 1.426, 2.843], [8.706, 0.413, 6.03], [1.959, 10.048, 10.314]], "Ti": [[6.48, 2.907, 0.585], [2.679, 10.605, 8.747], [9.903, 5.692, 6.891], [9.713, 4.051, 4.056], [5.356, 2.054, 8.062], [9.648, 8.54, 1.371], [6.454, 10.259, 0.789], [6.112, 9.366, 4.13], [8.521, 7.114, 4.091], [5.72, 9.64, 8.957], [1.786, 5.503, 8.125], [1.085, 0.743, 4.603], [9.507, 9.848, 4.669], [5.264, 4.477, 2.902], [1.536, 6.037, 0.614], [7.385, 7.772, 6.77], [3.515, 7.417, 2.963]], "Zr": [[8.885, 5.057, 1.106], [6.855, 4.482, 6.323], [8.838, 0.996, 2.199], [4.995, 5.944, 8.793], [3.488, 3.226, 10.555], [0.208, 8.204, 8.616], [2.033, 4.718, 4.532], [10.296, 0.632, 7.304]]}}, "structure_relaxed_by_dft": {"cubic_cell_side_angstrom": 10.868, "positions_angstrom": {"La": [[4.055, 1.17, 3.339], [3.68, 8.425, 6.446]], "Nb": [[8.127, 7.398, 9.849], [7.347, 1.318, 5.039], [0.673, 2.921, 1.527], [2.356, 2.519, 7.343], [9.439, 3.772, 9.236], [1.546, 10.819, 1.188]], "O": [[6.142, 6.368, 6.923], [3.3, 6.302, 7.574], [1.32, 6.567, 9.664], [10.715, 5.105, 5.26], [6.825, 4.432, 1.676], [8.89, 5.478, 3.231], [3.918, 2.115, 6.541], [9.96, 8.296, 10.381], [9.75, 8.338, 3.387], [7.202, 1.16, 0.786], [2.064, 4.345, 1.055], [0.655, 6.76, 7.124], [7.865, 10.394, 3.935], [8.44, 4.495, 7.731], [0.858, 2.043, 5.916], [6.35, 0.624, 8.394], [8.784, 8.421, 5.638], [9.624, 2.046, 8.624], [2.082, 1.906, 0.486], [4.22, 10.275, 7.816], [4.354, 8.695, 4.056], [10.623, 1.173, 1.069], [9.204, 7.151, 8.022], [7.33, 1.928, 3.284], [10.615, 3.773, 0.038], [2.664, 0.062, 4.902], [4.867, 8.053, 8.709], [5.06, 10.486, 10.498], [8.302, 6.067, 5.747], [8.307, 7.118, 1.074], [2.162, 4.278, 6.462], [8.604, 3.188, 5.167], [3.958, 5.172, 10.259], [0.202, 10.206, 5.692], [7.405, 8.681, 8.339], [6.751, 6.196, 9.772], [5.469, 4.092, 7.827], [1.915, 9.12, 7.928], [5.689, 0.355, 4.89], [6.526, 2.364, 6.427], [9.518, 3.123, 2.28], [4.732, 6.187, 2.585], [10.861, 4.556, 8.066], [5.498, 2.766, 9.962], [10.197, 0.452, 3.64], [10.78, 6.267, 1.4], [2.556, 6.677, 4.338], [5.723, 10.166, 2.406], [3.594, 3.791, 3.767], [8.568, 9.921, 1.386], [0.425, 9.407, 1.636], [2.235, 3.769, 8.884], [6.978, 7.766, 3.675], [1.411, 0.897, 8.021], [6.911, 8.855, 10.569], [0.697, 3.876, 3.28], [10.097, 9.896, 8.323], [4.79, 2.945, 1.551], [3.053, 10.357, 2.052], [2.483, 7.343, 1.483], [8.067, 3.506, 10.582], [6.111, 4.508, 4.434], [3.556, 1.713, 8.931], [6.136, 8.889, 6.008], [9.233, 5.704, 10.072], [1.572, 1.486, 2.9], [8.751, 0.435, 6.033], [1.968, 10.145, 10.349]], "Ti": [[6.497, 2.87, 0.585], [2.697, 10.613, 8.756], [9.911, 5.69, 6.896], [9.706, 4.039, 4.047], [5.358, 2.043, 8.041], [9.701, 8.47, 1.374], [6.454, 10.261, 0.778], [6.125, 9.404, 4.128], [8.537, 7.115, 4.108], [5.753, 9.655, 8.952], [1.788, 5.513, 8.129], [1.081, 0.731, 4.625], [9.556, 9.825, 4.686], [5.258, 4.488, 2.888], [1.49, 6.101, 0.632], [7.374, 7.765, 6.756], [3.519, 7.432, 2.983]], "Zr": [[8.845, 5.069, 1.111], [6.861, 4.459, 6.316], [8.874, 0.935, 2.168], [5.009, 5.955, 8.771], [3.501, 3.237, 10.561], [0.2, 8.202, 8.618], [2.038, 4.752, 4.543], [10.302, 0.625, 7.346]]}}, "run_times": ["melt and quench on the learned potential PET-MAD-S 1.6 (with VASP's single points, to correct its pressure), 6 runs (98 to 102 atoms): 9,769 to 10,249 s each on 4 vCPUs (AMD EPYC).", "r²SCAN+rVV10 relaxation in VASP, 6 runs (98 to 102 atoms): 482 to 7,621 s each on 16 vCPUs (AMD EPYC, Intel Xeon).", "r²SCAN response to a field in VASP, 4 runs (98 to 102 atoms): 2,247 to 4,502 s each on 16 vCPUs (AMD EPYC, Intel Xeon).", "r²SCAN response to a field in VASP (again, by damped steps, as the Born charges had missed their sum rule), 2 runs (101 to 102 atoms): 3,663 to 4,985 s each on 16 vCPUs (AMD EPYC, Intel Xeon).", "r²SCAN+rVV10 force constants in VASP, 4 runs (98 to 102 atoms): 994 to 2,280 s each on 16 vCPUs (AMD EPYC).", "r²SCAN+rVV10 elastic constants in VASP, 6 runs (98 to 102 atoms): 1,366 to 1,941 s each on 16 vCPUs (AMD EPYC, Intel Xeon).", "HSE06 levels in VASP, 4 runs (98 to 102 atoms): 272 to 434 s each on 16 vCPUs (AMD EPYC, Intel Xeon).", "r²SCAN optical spectrum in VASP, 4 runs (98 to 102 atoms): 771 to 1,251 s each on 16 vCPUs (AMD EPYC, Intel Xeon)."]}